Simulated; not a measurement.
{"series": "the O 1s line of O that is bonded to three Hf and one Pt at an interface, from that of the amorphous HfO₂ there, by the stack", "what_changes": "the stack, and the atom's own place and strain", "about": "These values are gathered from the members' own records, and the series may have further members that aren't given here. A pair of members is compared in the methods that have both. The methods disagree on it if two put it in opposite orders, each by more than any stated margin, and it's otherwise too close to tell if one is within that margin. Signs are counted likewise. A percentage is null where the mean size is within the margin. Agreement between methods doesn't show that they're right.", "quantities": [{"quantity": "its shift, in eV", "methods_and_checks": ["XPS binding energies by ΔSCF in VASP 6.6.1, with plane waves to 420 eV and PAW potentials, in the meta-GGA r²SCAN, the meta-GGA LAK and the GGA PBEsol, each self-consistent. A binding energy is the total energy with one core electron taken from one atom, less the ground state's, with the atoms held. The valence electrons relax about the hole. The hole is spherical and has no spin, and the other core electrons are frozen, so there are no multiplets, spin–orbit splittings, satellites or widths. The structures were relaxed beforehand in our DFT code's r²SCAN. The runs have the one k-point (¼, ¼, 0), 0.2 eV of Gaussian smearing and no spin. The electron goes to the Fermi level, so the cell stays neutral. The hole's periodic images are removed by this study's own model of a Gaussian charge between grounded plates, with the oxide's calculated optical permittivity. The metal's electrons screen the hole, partly on its own atom, whose gain is counted in the bands within about 1 eV of the Fermi level. Holes are made only in the metal and within about 5.5 Å of it, since in so small a cell a further one and its images can pull the oxide's conduction band down to the Fermi level. Each binding energy is calculated as a difference from the same line in a gas, and put on an absolute scale by the measured O 1s at 539.9 eV in H₂O (as given in Huang, J. Chem. Theory Comput., 20, 7990, 2024). A shift uses no measured value. Against measurements, this study's HSE06 values (r²SCAN's at metals) were off on average by 0.32 eV (28.4%) in 55 shifts of atoms at interfaces or defects (with the right sign in 50 of the 51 of 0.3 eV or more), 0.33 eV (12.1%) in 16 shifts between layers (with the right sign in 16 of the 16 of 0.3 eV or more) and 0.42 eV (42% of a typical shift of 1 eV) in 38 lines counted from another element's or from a metal's Fermi level. Our marks are 25% with nine right signs in ten for each of the first two groups, and 0.5 eV for the third. By those, the first misses. Without GeO₂'s values, whose miss led us to change Ge's PAW file, the first group was 0.29 eV (26.6%) off, and the first misses. 49 more measured values have no calculated one. A measured peak's assignment to a bonding is itself often inferred, and some were measured on another shell, as Ga's and Ge's 3d. Of the shifts in the first two groups, O's 12 were 0.50 eV (32.1%) off. As a test of the frozen core, HSE06's shifts between gas molecules were set against all-electron ΔSCF in PySCF: O 1s was, on average over 15 shifts, 0.02 eV (1%) off. Each value is one atom's, in one small model, and atoms of one bonding differ by a few tenths of an eV in a glass. The core is frozen but for the hole."], "members": [{"member": "O159 in a stack of amorphous HfO₂ between Pt(111) electrodes, 1.9 Å into the amorphous HfO₂ from the electrode's outer plane at interface 1", "note": "At a gate the oxide's mean line has the screening of up to three holes, which the metal screens unevenly, so it's uncertain by a few tenths of an eV.", "r²SCAN": 0.1, "LAK": 0.01, "PBEsol": 0.16}, {"member": "O76 in a stack of amorphous HfO₂ between Pt(111) electrodes, 2.2 Å into the amorphous HfO₂ from the electrode's outer plane at interface 1", "note": "At a gate the oxide's mean line has the screening of up to three holes, which the metal screens unevenly, so it's uncertain by a few tenths of an eV.", "r²SCAN": -0.23, "LAK": -0.3, "PBEsol": -0.2}], "agreement": {"margin": 0.1, "all methods": {"on_each_member's_sign": {"agree": 1, "disagree": 0, "too_close_to_tell": 1}, "on_each_pair's_order": {"agree": 1, "disagree": 0}}, "LAK against r²SCAN": {"on_each_member's_sign": {"agree": 1, "disagree": 0, "too_close_to_tell": 1}, "on_each_pair's_order": {"agree": 1, "disagree": 0}, "mean_difference": -0.08, "mean_absolute_difference_as_percent_of_the_mean_size": 48.5, "mean_absolute_difference_in_changes_between_members_as_percent_of_their_mean_size": 6.1}, "PBEsol against r²SCAN": {"on_each_member's_sign": {"agree": 1, "disagree": 0, "too_close_to_tell": 1}, "on_each_pair's_order": {"agree": 1, "disagree": 0}, "mean_difference": 0.045, "mean_absolute_difference_as_percent_of_the_mean_size": 27.3, "mean_absolute_difference_in_changes_between_members_as_percent_of_their_mean_size": 9.1}}}]}